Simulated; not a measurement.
{"material": "amorphous Si₇₄Mg₂₀P₆ oxide", "nominal_atomic_percent": {"Mg": 7.07, "O": 64.66, "P": 2.12, "Si": 26.15}, "how_its_cells_were_made": "The learned potential PET-MAD-S 1.6 cooled 6 melts of about 99 atoms (starting temperature 3800 to 4500 K) at 83 to 98 K/ps, with its pressure corrected to DFT's, to 45% of their starting temperature, and then to 300 K in a few ps. VASP, in r²SCAN+rVV10 without spin, then relaxed each glass's atoms and volume at 0 K. Springs kept the hot anions from pairing. So fast a quench leaves more disorder than a real glass has, and the composition may really crystallise or unmix.", "cells": 6, "density": {"method": "The volume that VASP's r²SCAN+rVV10 gave after the learned potential's quench.", "known_error": "It was 4% from the measured density (root mean square) in 45 oxide glasses and dense films.", "caution": "Some of these results are doubtful; see the notes after them.", "g_per_cm3": 2.37, "notes_on_the_results": {"caution": ["In cell 1, 9.7% of the volume lies over 2.2 Å from any atom, where another cell of this glass has 2%. Such holes can put the density, the conductivity and the dielectric constants far under a dense film's."]}}, "thermal_conductivity": {"method": "Calculated by the harmonic theory of Allen and Feldman, in r²SCAN+rVV10 without spin, by our plane-wave PAW DFT code. That relaxed each cell's atoms again at its volume, to 0.003 eV/Å, and found its force constants by perturbation theory, at 500 eV and Γ. They were interpolated to 4×4×4 wavevectors, with the long-ranged forces of the Born charges. A mode's diffusivity sums its couplings to the others by the heat flux, and we gave that sum's delta function a Gaussian's standard deviation of 1.5 meV, which is four spacings of the lower half of the modes. The modes have Bose–Einstein statistics, and the structure is frozen at every temperature. Anharmonicity, the long free paths of sound waves, any electrons' heat and a film's interfaces are left out.", "known_error": "It usually reads low, and it failed its check on films. For about 55 bulk oxide glasses at room temperature, it gave a median 0.8 of the measured value, and 0.65 to 1.1 for eight in ten. About a quarter of those were measured as diffusivities, which we multiplied by our own heat capacities. For 19 oxide and nitride films the median was 0.8 too, but that range was 0.5 to 1.6, and it predicted the changes between one laboratory's films no better than assuming none. In–Zn and In–Ga–Zn oxides read 0.45 to 0.75, and no oxide of Hf or Zr could be checked. Other temperatures are nearly unchecked, and the cold values can be much lower still, as Si₃N₄'s was at 100 K.", "numerical_tests": "In tests on three to fourteen oxide cells each, other k-points, a higher cutoff or HSE06 moved the value at 300 K by under 2%. Twice the atoms moved Al₂O₃'s by 2%, and SiO₂'s by −1 ± 8%. VASP's force constants, with our own sum, agreed within 3% in two cells.", "cautions": ["Some of these results are doubtful; see the notes after them."], "at_300_k_w_per_m_k": 0.924, "its_standard_error_over_the_cells": 0.03, "by_cell_at_300_k_w_per_m_k": {"1": 0.859, "2": 0.902, "3": 0.89, "4": 1.04, "5": 0.944, "6": 0.909}, "thermal_diffusivity_at_300_k_mm2_per_s": 0.514, "by_temperature_w_per_m_k": {"100 K": 0.465, "150 K": 0.646, "200 K": 0.77, "250 K": 0.858, "300 K": 0.924, "400 K": 1.01, "500 K": 1.07, "600 K": 1.11}, "notes_on_the_results": {"cautions": ["In cell 5, some interpolated modes away from Γ are imaginary, and are left out.", "Cell 4: It had an imaginary mode of 8.8 cm⁻¹ at Γ, and was pushed along that and relaxed again."]}}, "minimum_thermal_conductivity": {"method": "Cahill and Pohl's formula, for comparison, with the speeds of sound from Voigt's averages of VASP's r²SCAN+rVV10 elastic constants. For those a learned potential proposed how the ions follow a strain.", "known_error": "For about 75 oxides and nitrides, the value at 300 K was a median 1.0 times the measured one, and 0.7 to 1.6 for eight in ten. Such cells' Young's moduli average about a fifth under the measured ones, so the speeds are probably a tenth low.", "longitudinal_and_transverse_speeds_km_per_s": [5.8, 3.47], "at_300_k_w_per_m_k": 1.0, "at_high_temperature_w_per_m_k": 1.2}, "thermodynamics": {"method": "Our harmonic sums over the same r²SCAN+rVV10 modes of our DFT code, at constant volume.", "known_error": "They weren't checked against measurements. They leave out anharmonicity, expansion, the glass transition and the configurational entropy.", "heat_capacity_j_per_g_k": {"100 K": 0.275, "150 K": 0.432, "200 K": 0.563, "250 K": 0.67, "300 K": 0.76, "400 K": 0.895, "500 K": 0.986, "600 K": 1.05}, "vibrational_entropy_at_300_k_j_per_k_and_mole_of_atoms": 14.7, "zero_point_energy_mev_per_atom": 100.0}, "vibrations": {"method": "Our sums over the same harmonic r²SCAN+rVV10 modes and Allen–Feldman diffusivities of our DFT code, with the cells pooled. A participation ratio is 1 where all atoms share a mode's energy equally.", "known_error": "They weren't checked against measurements. In four cells of various glasses, VASP's wavenumbers agreed within about 5 cm⁻¹ (root mean square). So small a cell describes the lowest band poorly, and overstates a localised mode's participation ratio.", "columns": ["per cent of the modes", "their mean diffusivity in mm²/s", "per cent of the conductivity at 300 K", "their mean participation ratio at Γ", "per cent of the infrared intensity at Γ, by the Born charges of every cell"], "by_wavenumber_per_cm": {"0 to 100": [6.2, 0.948, 18.5, 0.5, 0.2], "100 to 200": [12.3, 0.74, 27.6, 0.48, 1.0], "200 to 300": [12.5, 0.573, 20.2, 0.45, 2.0], "300 to 400": [13.2, 0.455, 15.2, 0.47, 4.7], "400 to 500": [12.3, 0.326, 8.8, 0.46, 11.1], "500 to 600": [7.0, 0.267, 3.5, 0.36, 5.0], "600 to 700": [4.8, 0.267, 1.9, 0.33, 3.0], "700 to 800": [6.2, 0.251, 1.9, 0.28, 4.8], "800 to 900": [4.5, 0.123, 0.5, 0.18, 4.5], "900 to 1000": [3.8, 0.081, 0.2, 0.08, 13.7], "1000 to 1100": [7.4, 0.167, 0.6, 0.17, 30.2], "1100 to 1200": [7.3, 0.246, 0.7, 0.2, 15.4], "1200 to 1300": [2.5, 0.239, 0.2, 0.11, 4.3], "1300 to 1400": [0.1, 0.015, 0.0, 0.02, 0.1]}}, "dielectric_response": {"method": "Perturbation theory in r²SCAN+rVV10 by our DFT code, on a shifted 2×2×2 mesh, with the ions' part from the harmonic modes at Γ. One soft mode can dominate that part in a cell, so these are medians over every cell.", "known_error": "These weren't themselves checked against measurements. In 356 oxide cells both constants were a median 2% above those of a method in VASP, whose static constant erred by about 25% against measured oxides. That one was 1.6 to 1.8 times too high for five of nine films with much La or Zr, and only 0.4 to 0.6 of the four highest measured constants, those of Nb₂O₅, SrTa₂O₆, LaLuO₃ and a bismuth borate.", "electronic_dielectric_constant": 2.26, "static_dielectric_constant": 4.86, "mean_born_charges_e": {"Mg": 2.01, "O": -1.62, "P": 3.41, "Si": 3.18}}, "run_times": ["r²SCAN+rVV10 relaxation, perturbation theory with a field and Allen–Feldman sums in our DFT code, 6 runs (99 atoms): 390 to 767 s each on 16 vCPUs (AMD EPYC, Intel Xeon)."]}